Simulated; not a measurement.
{"formula": "LaRhSb", "space_group": "Pnma", "property": "Mössbauer parameters", "of": {"nucleus": "121Sb"}, "method": {"name": "r²SCAN", "program": "dft", "known_error": "In our tests its isomer shifts missed 16 measured ones by 0.5 mm/s on average, and its quadrupole couplings missed 83 measured ones of various elements, three of them Sb's, by 10% in the median."}, "notes": ["The parameters are for atoms at rest. Velocities are for the γ ray of 37.13 keV. The coupling is eQVzz, for the ground level's tabulated quadrupole moment Q of −543 mb (Stone, IAEA, INDC(NDS)-0833, 2021).", "The isomer shift is against InSb, from the density at the nucleus by a straight line that is fitted to the measured shifts of 16 sites. In our tests that line put InSb itself at +0.47 mm/s, and not at zero. How well it ranks similar crystals hasn't been tested.", "Spin–orbit coupling is left out, which can move the gradients at and beside Sb. In our tests it moved some heavy elements' by next to nothing, and Bi's in Bi₂Se₃ by over half."], "caution": "The crystal's structure or ground state is in some doubt; see the notes after the results.", "structure": {"cell": {"a": 7.614, "b": 4.686, "c": 7.905}, "sites": [["La", "4c", 0.0177, 0.25, 0.1972], ["Rh", "4c", 0.3066, 0.25, 0.9142], ["Sb", "4c", 0.1842, 0.25, 0.5889]], "relaxed_in": "r²SCAN", "starting_structure": "a calculated one from the Materials Project"}, "values": {"sites": {"Sb": {"isomer_shift_mm_per_s": 1.66, "quadrupole_coupling_mm_per_s": -2.81, "Vzz_1e21_V_per_m2": 6.42, "asymmetry": 0.16, "Vzz_axis": "at 77° to its shortest bond (to Rh)"}}}, "ground_state": {"method": "r²SCAN", "program": "dft", "energy_above_hull_meV_per_atom": 0, "magnetic_order": "none"}, "notes_on_the_results": {"notes": ["By Löwdin's projections, Sb's valence shell holds 1.49 s and 3.56 p electrons, of which the p orbital along the axis of Vzz holds 1.16 electrons, and the two across it 1.20 each on average. These counts move charge from anions to cations, so they compare only between sites with like neighbours, and to about 0.03 electron. In our tests an imbalance of under 0.2 electron followed the gradient poorly. In a few test crystals an s electron was worth about −19 mm/s of shift, and a p electron +1.", "The remaining notes are on the crystal's structure and ground state.", "Learned potentials relaxed some other structures of this formula and put them higher, and DFT didn't calculate them, so one may still be lower."]}, "run_times": {"this_property": ["r²SCAN single point with electric field gradients, 2 runs (12 atoms): 13 s (320 k-points) and 19 s (648 k-points) on 16 vCPUs (AMD EPYC).", "r²SCAN single point (12 atoms, 320 k-points): 19 s on 16 vCPUs (AMD EPYC).", "Together these used 14 vCPU-minutes."]}}